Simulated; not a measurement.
{"material": "amorphous Ga₂Hf₂O₇ on Si₃Ge", "family": "amorphous insulators on silicon, germanium and other cubic channels", "design": {"channel": "Si3Ge", "host": "Hf", "guest": "Ga", "share": 0.5, "nitrogen": 0}, "what": "one periodic stack of amorphous Ga₂Hf₂O₇ and Si₃Ge(001), with two interfaces", "formula": "Ga22Hf22Ge24O93Si64", "method": "A stack is periodic, with two abrupt interfaces on Si₃Ge(001), and has no native oxide, interlayer, hydrogen or fixed charge. The insulator has just enough extra anions to take the electrons of the faces' cut bonds. The channel is an unstrained, ordered cell of eight atoms, and not a random alloy. The insulator was melted and quenched between the faces by the learned potential PET-MAD, with every mass set to 25 u, under restraints that keep the channel whole, its back bonds free of anions, the anions apart and the film unpolarised. Then r²SCAN relaxed it for up to about eight steps at one k-point, with the channel's inner planes held, and lined up the two sides by the potentials at their atoms. The insulator's edges are medians over 6 cells of the glass alone, which PET-MAD quenched and r²SCAN relaxed. They are from PBE0 with 1/ε∞ of exact exchange, in one snapshot of PET-MAD's zero-point and 300 K vibrations. The channel's edges are HSE06's at r²SCAN's lattice, with the valence edge raised as spin–orbit coupling raises r²SCAN's. The code is our DFT code, but for the channel's lattice and spin–orbit shift and the glass's ε∞, which are VASP's.", "check_against_measurements": {"summary": "This method failed its check, against internal photoemission from one group on 12 channels and photoemission from seven groups on silicon. Between channels, a change in the insulator's conduction edge over the channel's valence edge was 0.68 eV off (root mean square), where 0.5 was allowed and predicting no change gives 0.70. A change of insulator was 0.69 eV off for electrons, against 0.64, and 0.87 for holes, against 0.92. Without silica, both were about twice as far off as predicting no change. Against internal photoemission, the conduction edges of insulators other than silica lay 0.5 eV too low on silicon, on average, and 0.5 eV too high on germanium. Barriers for holes were 0.7 eV too high on average, and Al₂O₃'s and HfO₂'s on silicon 0.9 to 2.3 eV too high. Nine of the alloy channels weren't compared, SiGe among them. The channel's gap, which the barrier for electrons subtracts, is unchecked, as are the density, the permittivity and the bonds.", "properties": {}}, "caveats": ["The potential feels no long-range field, and it sets where the ions near the interface end up, and so the interface's dipole. Melting eight pairs again in r²SCAN moved their mean barriers by up to 0.7 eV, and the standard errors leave that out.", "A stack has a gap if r²SCAN gives it over 0.3 eV at its one k-point. The others are averaged in, and the mean is unsound if they are the majority.", "By our own rule, a cell is partly crystallised if its cations' strongest Bragg peak is over half a perfect crystal's. Glassy ones have 0.15 to 0.4 of it, and some lie between.", "The hybrid's gaps of these glasses can miss those of real films by about 2 eV either way. Silica's is 9.9 eV against a measured 8.9 (Afanas'ev and Stesmans, 2000)."], "against_photoemission": "This very pair wasn't compared. In the check's Al₂Hf₂O₇ on Si, the insulator's conduction edge over the channel's valence edge is 0.76 eV below one group's measured value, and the barrier for holes is 1.77 eV above one group's measured value. In the check's HfO₂ on Si, the insulator's conduction edge over the channel's valence edge is 0.65 eV below the median of 3 series of measurements (whose values span 0.1 eV), and the barrier for holes is 1.12 eV above the median of 6 series of measurements (whose values span 0.6 eV). In the check's Hf₀.₇Si₀.₃O₂ on Si, the insulator's conduction edge over the channel's valence edge is 0.37 eV below the median of 2 series of measurements (whose values span 0.5 eV), and the barrier for holes is 1.20 eV above the median of 2 series of measurements (whose values span 0.6 eV). In the check's Hf₀.₉Si₀.₁O₂ on Si, the insulator's conduction edge over the channel's valence edge is 0.25 eV below one group's measured value, and the barrier for holes is 0.63 eV above one group's measured value. This design may miss by another amount.", "this_stack": {"electron_barrier_ev": 0.558, "hole_barrier_ev": 4.123, "r2scan_gap_at_one_k_point_ev": 0.358}, "mean_of_all_stacks": {"electron_barrier_ev": 1.142, "hole_barrier_ev": 3.539, "percent_with_a_gap": 60.0}, "partly_crystallised": false, "strongest_bragg_peak_of_the_cations": 0.264, "mean_atom_of_the_channel_faces": {"bonds_to_insulator_anions": 2.0, "bonds_to_insulator_cations": 0.0, "bonds_along_the_face": 0.0, "share_with_under_four_bonds": 0.0}, "largest_force_left_ev_angstrom": 0.155, "quench_ps": 14.7, "structure_from_learned_potential": {"lattice_angstrom": [[10.99, 0.0, 0.0], [0.0, 10.99, 0.0], [0.0, 0.0, 31.285]], "sites_fractional": [["Si", 0.0041, 0.0176, 0.4446], ["Si", 0.2188, 0.213, 0.4406], ["Si", 0.97, 0.4786, 0.4404], ["Si", 0.28, 0.7689, 0.4403], ["Si", 0.4795, 0.9781, 0.4446], ["Si", 0.7739, 0.2675, 0.4413], ["Si", 0.5189, 0.5215, 0.444], ["Si", 0.7377, 0.7126, 0.4434], ["Ge", 0.1207, 0.3687, 0.3988], ["Si", 0.3727, 0.1179, 0.3982], ["Ge", 0.1172, 0.8693, 0.401], ["Si", 0.3838, 0.6275, 0.3965], ["Ge", 0.6195, 0.37, 0.3999], ["Si", 0.8781, 0.1278, 0.3962], ["Ge", 0.6272, 0.8681, 0.4016], ["Si", 0.8706, 0.6176, 0.3944], ["Si", 0.9992, 0.2495, 0.3511], ["Ge", 0.2456, 0.995, 0.3528], ["Si", 0.9976, 0.7469, 0.3531], ["Ge", 0.2506, 0.4999, 0.3539], ["Si", 0.4956, 0.2462, 0.3538], ["Ge", 0.749, 0.9986, 0.3539], ["Si", 0.5036, 0.7517, 0.352], ["Ge", 0.7439, 0.4938, 0.3511], ["Si", 0.1236, 0.1264, 0.3074], ["Si", 0.3764, 0.3736, 0.3074], ["Si", 0.1236, 0.6264, 0.3074], ["Si", 0.3764, 0.8736, 0.3074], ["Si", 0.6236, 0.1264, 0.3074], ["Si", 0.8764, 0.3736, 0.3074], ["Si", 0.6236, 0.6264, 0.3074], ["Si", 0.8764, 0.8736, 0.3074], ["Si", 0.9986, 0.0014, 0.2644], ["Si", 0.2514, 0.2486, 0.2644], ["Si", 0.9986, 0.5014, 0.2644], ["Si", 0.2514, 0.7486, 0.2644], ["Si", 0.4986, 0.0014, 0.2644], ["Si", 0.7514, 0.2486, 0.2644], ["Si", 0.4986, 0.5014, 0.2644], ["Si", 0.7514, 0.7486, 0.2644], ["Ge", 0.1236, 0.3736, 0.2205], ["Si", 0.3764, 0.1264, 0.2205], ["Ge", 0.1236, 0.8736, 0.2205], ["Si", 0.3764, 0.6264, 0.2205], ["Ge", 0.6236, 0.3736, 0.2205], ["Si", 0.8764, 0.1264, 0.2205], ["Ge", 0.6236, 0.8736, 0.2205], ["Si", 0.8764, 0.6264, 0.2205], ["Si", 0.9986, 0.2486, 0.1756], ["Ge", 0.2514, 0.0014, 0.1756], ["Si", 0.9986, 0.7486, 0.1756], ["Ge", 0.2514, 0.5014, 0.1756], ["Si", 0.4986, 0.2486, 0.1756], ["Ge", 0.7514, 0.0014, 0.1756], ["Si", 0.4986, 0.7486, 0.1756], ["Ge", 0.7514, 0.5014, 0.1756], ["Si", 0.1236, 0.1264, 0.1317], ["Si", 0.3764, 0.3736, 0.1317], ["Si", 0.1236, 0.6264, 0.1317], ["Si", 0.3764, 0.8736, 0.1317], ["Si", 0.6236, 0.1264, 0.1317], ["Si", 0.8764, 0.3736, 0.1317], ["Si", 0.6236, 0.6264, 0.1317], ["Si", 0.8764, 0.8736, 0.1317], ["Si", 0.9985, 0.9973, 0.0866], ["Si", 0.2577, 0.2454, 0.0897], ["Si", 0.9987, 0.5008, 0.0907], ["Si", 0.2522, 0.75, 0.0872], ["Si", 0.497, 0.0018, 0.0864], ["Si", 0.7566, 0.2462, 0.0891], ["Si", 0.4984, 0.5002, 0.0868], ["Si", 0.7487, 0.7547, 0.0889], ["Ge", 0.125, 0.3694, 0.0508], ["Si", 0.3788, 0.1324, 0.0411], ["Ge", 0.1224, 0.8675, 0.0412], ["Si", 0.3748, 0.628, 0.0417], ["Ge", 0.6351, 0.3728, 0.0459], ["Si", 0.8812, 0.1299, 0.0426], ["Ge", 0.6227, 0.8746, 0.0419], ["Si", 0.8813, 0.6324, 0.0492], ["Si", 0.023, 0.2449, 0.002], ["Ge", 0.2229, 0.0252, 0.9979], ["Si", 0.0101, 0.7213, 0.9986], ["Ge", 0.2228, 0.5074, 0.0017], ["Si", 0.5271, 0.2443, 0.0001], ["Ge", 0.7321, 0.0268, 0.9967], ["Si", 0.5281, 0.7206, 0.9992], ["Ge", 0.7551, 0.5176, 0.0019], ["O", 0.0861, 0.5963, 0.9811], ["O", 0.8725, 0.7789, 0.7449], ["O", 0.8556, 0.2704, 0.7753], ["O", 0.5935, 0.8167, 0.6315], ["Ga", 0.6144, 0.3315, 0.8451], ["O", 0.4166, 0.6393, 0.6973], ["Hf", 0.6725, 0.0842, 0.5278], ["O", 0.2781, 0.469, 0.8682], ["O", 0.8408, 0.1854, 0.8678], ["O", 0.3419, 0.1867, 0.9031], ["Ga", 0.4504, 0.9231, 0.742], ["O", 0.5662, 0.4529, 0.7095], ["O", 0.0303, 0.2896, 0.7165], ["O", 0.2702, 0.2681, 0.4844], ["Ga", 0.0299, 0.6828, 0.797], ["Hf", 0.9375, 0.345, 0.6634], ["Hf", 0.9558, 0.1203, 0.7497], ["O", 0.4545, 0.0611, 0.7744], ["Hf", 0.2685, 0.6667, 0.7479], ["O", 0.846, 0.7397, 0.5799], ["O", 0.1172, 0.1447, 0.9823], ["O", 0.6164, 0.1372, 0.9833], ["Ga", 0.7008, 0.962, 0.6927], ["O", 0.6019, 0.8607, 0.726], ["O", 0.3128, 0.467, 0.6325], ["Ga", 0.9365, 0.645, 0.6149], ["O", 0.6051, 0.0908, 0.6698], ["Ga", 0.402, 0.5466, 0.8372], ["O", 0.0185, 0.6218, 0.8947], ["O", 0.0578, 0.8171, 0.5387], ["O", 0.5823, 0.1866, 0.871], ["O", 0.8875, 0.1731, 0.649], ["Ga", 0.2341, 0.0618, 0.9001], ["O", 0.8507, 0.508, 0.6356], ["O", 0.271, 0.0276, 0.543], ["O", 0.0214, 0.3983, 0.8857], ["O", 0.1184, 0.1287, 0.8618], ["O", 0.3599, 0.2356, 0.8204], ["O", 0.6924, 0.6402, 0.6934], ["O", 0.1754, 0.6042, 0.8107], ["O", 0.3604, 0.9797, 0.6964], ["Ga", 0.9745, 0.4833, 0.9368], ["Hf", 0.7207, 0.3735, 0.7444], ["O", 0.2093, 0.7879, 0.6979], ["O", 0.1315, 0.1081, 0.7765], ["Hf", 0.5679, 0.77, 0.8947], ["O", 0.5244, 0.5623, 0.62], ["O", 0.551, 0.1224, 0.5771], ["O", 0.6656, 0.7412, 0.7988], ["O", 0.0793, 0.6072, 0.5889], ["Ga", 0.1951, 0.2154, 0.8177], ["O", 0.6914, 0.5322, 0.7731], ["Ga", 0.1745, 0.4687, 0.6], ["O", 0.8199, 0.5256, 0.9507], ["O", 0.092, 0.3427, 0.8065], ["O", 0.3724, 0.2649, 0.7203], ["O", 0.5346, 0.0266, 0.4893], ["Hf", 0.6875, 0.2033, 0.6203], ["Hf", 0.3738, 0.3569, 0.913], ["O", 0.0173, 0.5456, 0.4842], ["O", 0.1159, 0.1129, 0.4554], ["O", 0.4709, 0.3077, 0.65], ["O", 0.0178, 0.0005, 0.7013], ["Hf", 0.3843, 0.4432, 0.692], ["Hf", 0.9227, 0.7855, 0.8951], ["Ga", 0.3784, 0.1277, 0.5703], ["Ga", 0.3346, 0.3911, 0.5128], ["Ga", 0.1558, 0.9337, 0.5639], ["O", 0.5467, 0.9493, 0.8873], ["O", 0.4216, 0.5583, 0.778], ["O", 0.6284, 0.6168, 0.4573], ["Ga", 0.884, 0.8482, 0.5225], ["O", 0.8191, 0.7425, 0.4847], ["O", 0.9009, 0.7415, 0.8264], ["O", 0.3747, 0.8758, 0.4548], ["O", 0.7573, 0.42, 0.8476], ["O", 0.2575, 0.4366, 0.9532], ["Ga", 0.7288, 0.8435, 0.601], ["O", 0.4946, 0.7661, 0.9519], ["O", 0.33, 0.7974, 0.6172], ["O", 0.1037, 0.9494, 0.6218], ["O", 0.1261, 0.8249, 0.7772], ["O", 0.6485, 0.0126, 0.8184], ["O", 0.0701, 0.3654, 0.6245], ["Ga", 0.8534, 0.6431, 0.7092], ["Ga", 0.4633, 0.4031, 0.6005], ["Ga", 0.1224, 0.5222, 0.8618], ["O", 0.3254, 0.0943, 0.626], ["O", 0.3857, 0.304, 0.5615], ["O", 0.8708, 0.3753, 0.4553], ["Hf", 0.7724, 0.6049, 0.8274], ["O", 0.808, 0.9358, 0.6457], ["Hf", 0.4707, 0.0586, 0.842], ["O", 0.9552, 0.7183, 0.6683], ["O", 0.9329, 0.9794, 0.4879], ["O", 0.6286, 0.6166, 0.993], ["O", 0.0618, 0.879, 0.8742], ["Hf", 0.1183, 0.637, 0.5229], ["O", 0.783, 0.1574, 0.5729], ["O", 0.6411, 0.3713, 0.6004], ["O", 0.0642, 0.6329, 0.7396], ["O", 0.7397, 0.3269, 0.6785], ["O", 0.9423, 0.9956, 0.7979], ["O", 0.2395, 0.7034, 0.4848], ["O", 0.4872, 0.3317, 0.9615], ["Hf", 0.5654, 0.6611, 0.7468], ["O", 0.4514, 0.6884, 0.861], ["Hf", 0.6712, 0.4909, 0.6519], ["O", 0.2488, 0.9673, 0.9464], ["Hf", 0.7759, 0.9014, 0.795], ["O", 0.8056, 0.908, 0.8637], ["Ga", 0.4438, 0.2313, 0.7706], ["O", 0.7256, 0.2014, 0.4839], ["O", 0.7311, 0.6838, 0.8845], ["O", 0.8888, 0.4751, 0.7193], ["Hf", 0.1182, 0.9636, 0.8229], ["Hf", 0.7239, 0.0566, 0.8847], ["O", 0.4054, 0.7814, 0.7661], ["O", 0.5004, 0.4321, 0.8678], ["O", 0.2323, 0.4815, 0.7277], ["O", 0.7917, 0.0264, 0.738], ["Ga", 0.4618, 0.7155, 0.6371], ["Ga", 0.958, 0.021, 0.645], ["O", 0.7439, 0.9229, 0.5478], ["Hf", 0.0382, 0.8219, 0.7155], ["O", 0.4554, 0.4751, 0.4878], ["Ga", 0.262, 0.9035, 0.654], ["O", 0.5934, 0.2976, 0.7847], ["O", 0.7704, 0.9967, 0.9431], ["O", 0.9396, 0.5177, 0.8046], ["O", 0.2995, 0.983, 0.8478], ["O", 0.9436, 0.7868, 0.959], ["Hf", 0.9154, 0.324, 0.8403], ["O", 0.2273, 0.4921, 0.5429], ["Hf", 0.4285, 0.1418, 0.673], ["Hf", 0.0573, 0.4439, 0.7532], ["O", 0.9701, 0.3402, 0.9689]]}, "structure_after_r2scan": {"lattice_angstrom": [[10.99, 0.0, 0.0], [0.0, 10.99, 0.0], [0.0, 0.0, 31.285]], "sites_fractional": [["Si", 0.0053, 0.0288, 0.4425], ["Si", 0.2194, 0.2244, 0.4398], ["Si", 0.9686, 0.4881, 0.4381], ["Si", 0.2796, 0.7791, 0.4395], ["Si", 0.4792, 0.9876, 0.4435], ["Si", 0.7739, 0.2767, 0.4404], ["Si", 0.5166, 0.5344, 0.4421], ["Si", 0.7371, 0.7234, 0.4427], ["Ge", 0.1201, 0.3772, 0.3982], ["Si", 0.3725, 0.1263, 0.3985], ["Ge", 0.1157, 0.8754, 0.4012], ["Si", 0.3818, 0.6369, 0.3957], ["Ge", 0.6163, 0.3764, 0.4006], ["Si", 0.8762, 0.1353, 0.3958], ["Ge", 0.6265, 0.8764, 0.4017], ["Si", 0.8688, 0.6264, 0.394], ["Si", 0.0007, 0.2528, 0.3507], ["Ge", 0.2478, 0.9988, 0.3528], ["Si", 0.9992, 0.7499, 0.3525], ["Ge", 0.2529, 0.5037, 0.3531], ["Si", 0.4971, 0.2492, 0.3533], ["Ge", 0.7509, 0.0019, 0.3532], ["Si", 0.5059, 0.7558, 0.3515], ["Ge", 0.7451, 0.4966, 0.3512], ["Si", 0.1236, 0.1264, 0.3074], ["Si", 0.3764, 0.3736, 0.3074], ["Si", 0.1236, 0.6264, 0.3074], ["Si", 0.3764, 0.8736, 0.3074], ["Si", 0.6236, 0.1264, 0.3074], ["Si", 0.8764, 0.3736, 0.3074], ["Si", 0.6236, 0.6264, 0.3074], ["Si", 0.8764, 0.8736, 0.3074], ["Si", 0.9986, 0.0014, 0.2644], ["Si", 0.2514, 0.2486, 0.2644], ["Si", 0.9986, 0.5014, 0.2644], ["Si", 0.2514, 0.7486, 0.2644], ["Si", 0.4986, 0.0014, 0.2644], ["Si", 0.7514, 0.2486, 0.2644], ["Si", 0.4986, 0.5014, 0.2644], ["Si", 0.7514, 0.7486, 0.2644], ["Ge", 0.1236, 0.3736, 0.2205], ["Si", 0.3764, 0.1264, 0.2205], ["Ge", 0.1236, 0.8736, 0.2205], ["Si", 0.3764, 0.6264, 0.2205], ["Ge", 0.6236, 0.3736, 0.2205], ["Si", 0.8764, 0.1264, 0.2205], ["Ge", 0.6236, 0.8736, 0.2205], ["Si", 0.8764, 0.6264, 0.2205], ["Si", 0.9986, 0.2486, 0.1756], ["Ge", 0.2514, 0.0014, 0.1756], ["Si", 0.9986, 0.7486, 0.1756], ["Ge", 0.2514, 0.5014, 0.1756], ["Si", 0.4986, 0.2486, 0.1756], ["Ge", 0.7514, 0.0014, 0.1756], ["Si", 0.4986, 0.7486, 0.1756], ["Ge", 0.7514, 0.5014, 0.1756], ["Si", 0.1236, 0.1264, 0.1317], ["Si", 0.3764, 0.3736, 0.1317], ["Si", 0.1236, 0.6264, 0.1317], ["Si", 0.3764, 0.8736, 0.1317], ["Si", 0.6236, 0.1264, 0.1317], ["Si", 0.8764, 0.3736, 0.1317], ["Si", 0.6236, 0.6264, 0.1317], ["Si", 0.8764, 0.8736, 0.1317], ["Si", 0.9994, 0.9918, 0.0857], ["Si", 0.259, 0.2449, 0.0882], ["Si", 0.9976, 0.501, 0.09], ["Si", 0.2508, 0.7486, 0.0868], ["Si", 0.4987, 0.0015, 0.086], ["Si", 0.7561, 0.2445, 0.088], ["Si", 0.4978, 0.497, 0.0865], ["Si", 0.7497, 0.755, 0.0886], ["Ge", 0.1185, 0.3644, 0.0493], ["Si", 0.3823, 0.1283, 0.0389], ["Ge", 0.1209, 0.8591, 0.038], ["Si", 0.3708, 0.6242, 0.0413], ["Ge", 0.6295, 0.3665, 0.0439], ["Si", 0.8769, 0.1187, 0.0416], ["Ge", 0.6224, 0.8724, 0.0407], ["Si", 0.8759, 0.63, 0.0474], ["Si", 0.0208, 0.2281, 0.0025], ["Ge", 0.2288, 0.0164, 0.9968], ["Si", 0.0019, 0.7136, 0.9946], ["Ge", 0.2206, 0.4993, 0.0006], ["Si", 0.5321, 0.2337, 0.9956], ["Ge", 0.7341, 0.0157, 0.9912], ["Si", 0.5202, 0.7218, 0.9995], ["Ge", 0.7389, 0.5207, 0.0029], ["O", 0.0733, 0.5829, 0.9756], ["O", 0.8289, 0.8165, 0.7398], ["O", 0.8408, 0.3039, 0.7741], ["O", 0.5789, 0.8519, 0.628], ["Ga", 0.6037, 0.3558, 0.8426], ["O", 0.4046, 0.675, 0.6964], ["Hf", 0.6604, 0.1109, 0.5289], ["O", 0.2708, 0.4909, 0.8716], ["O", 0.8169, 0.2193, 0.8656], ["O", 0.34, 0.1882, 0.8976], ["Ga", 0.4292, 0.957, 0.7405], ["O", 0.5528, 0.4817, 0.7075], ["O", 0.0261, 0.3341, 0.7192], ["O", 0.2682, 0.2822, 0.4841], ["Ga", 0.0272, 0.7069, 0.8127], ["Hf", 0.9271, 0.3764, 0.6658], ["Hf", 0.9431, 0.1583, 0.7403], ["O", 0.4263, 0.0939, 0.7741], ["Hf", 0.2495, 0.6999, 0.7527], ["O", 0.8424, 0.7761, 0.5814], ["O", 0.1216, 0.1362, 0.9819], ["O", 0.6266, 0.1342, 0.9738], ["Ga", 0.6806, 0.0003, 0.6911], ["O", 0.5831, 0.8989, 0.725], ["O", 0.2945, 0.494, 0.6323], ["Ga", 0.9325, 0.6825, 0.6176], ["O", 0.5742, 0.1225, 0.6693], ["Ga", 0.3886, 0.5688, 0.8374], ["O", 0.031, 0.6888, 0.8737], ["O", 0.0554, 0.8382, 0.5385], ["O", 0.5635, 0.2169, 0.8706], ["O", 0.906, 0.1929, 0.6686], ["Ga", 0.2138, 0.0764, 0.9012], ["O", 0.8383, 0.5456, 0.6357], ["O", 0.2609, 0.0486, 0.5443], ["O", 0.9988, 0.4421, 0.8885], ["O", 0.1077, 0.1643, 0.8638], ["O", 0.3412, 0.2714, 0.8197], ["O", 0.6728, 0.6719, 0.6911], ["O", 0.1691, 0.6058, 0.8073], ["O", 0.3354, 0.0077, 0.6941], ["Ga", 0.962, 0.4609, 0.9462], ["Hf", 0.7047, 0.4071, 0.7425], ["O", 0.1789, 0.8147, 0.706], ["O", 0.1035, 0.1491, 0.7787], ["Hf", 0.5499, 0.797, 0.8968], ["O", 0.5047, 0.597, 0.6203], ["O", 0.5265, 0.1558, 0.5741], ["O", 0.644, 0.7754, 0.7978], ["O", 0.0668, 0.6321, 0.5881], ["Ga", 0.1765, 0.2523, 0.819], ["O", 0.6758, 0.5655, 0.7716], ["Ga", 0.1576, 0.4918, 0.5985], ["O", 0.8079, 0.5096, 0.9519], ["O", 0.0734, 0.3796, 0.8105], ["O", 0.3518, 0.3051, 0.7201], ["O", 0.5373, 0.0409, 0.4876], ["Hf", 0.6406, 0.2409, 0.6198], ["Hf", 0.3763, 0.3599, 0.9104], ["O", 0.0147, 0.5602, 0.4814], ["O", 0.1172, 0.1231, 0.4538], ["O", 0.4624, 0.336, 0.6485], ["O", 0.0223, 0.0187, 0.7024], ["Hf", 0.3679, 0.4835, 0.6916], ["Hf", 0.8985, 0.8298, 0.8937], ["Ga", 0.3541, 0.1656, 0.5693], ["Ga", 0.3223, 0.4156, 0.5101], ["Ga", 0.1542, 0.9475, 0.5666], ["O", 0.5298, 0.9749, 0.8866], ["O", 0.4104, 0.5886, 0.778], ["O", 0.6289, 0.6257, 0.4559], ["Ga", 0.8771, 0.8705, 0.5216], ["O", 0.814, 0.7586, 0.4851], ["O", 0.8762, 0.7778, 0.822], ["O", 0.3751, 0.8847, 0.4549], ["O", 0.7375, 0.4539, 0.8466], ["O", 0.2585, 0.4261, 0.9525], ["Ga", 0.7204, 0.8771, 0.6006], ["O", 0.4817, 0.7819, 0.9541], ["O", 0.3071, 0.8272, 0.62], ["O", 0.0921, 0.9706, 0.6228], ["O", 0.1267, 0.8432, 0.7886], ["O", 0.6247, 0.0474, 0.8177], ["O", 0.0519, 0.3909, 0.6239], ["Ga", 0.8359, 0.6763, 0.706], ["Ga", 0.4432, 0.4391, 0.6002], ["Ga", 0.1181, 0.5454, 0.8665], ["O", 0.2969, 0.1571, 0.6245], ["O", 0.3693, 0.3389, 0.5608], ["O", 0.8717, 0.3837, 0.4537], ["Hf", 0.7533, 0.64, 0.826], ["O", 0.7928, 0.9726, 0.6456], ["Hf", 0.4446, 0.088, 0.8434], ["O", 0.9482, 0.7531, 0.6711], ["O", 0.9313, 0.9938, 0.4856], ["O", 0.6173, 0.6179, 0.9862], ["O", 0.0328, 0.9388, 0.8776], ["Hf", 0.1069, 0.6572, 0.521], ["O", 0.7585, 0.1848, 0.581], ["O", 0.6199, 0.4112, 0.5969], ["O", 0.0318, 0.6735, 0.7487], ["O", 0.728, 0.3575, 0.6748], ["O", 0.9411, 0.9937, 0.7818], ["O", 0.2343, 0.7148, 0.484], ["O", 0.4881, 0.3231, 0.9575], ["Hf", 0.5491, 0.6953, 0.7456], ["O", 0.4414, 0.7092, 0.8617], ["Hf", 0.6585, 0.5246, 0.649], ["O", 0.2511, 0.9714, 0.943], ["Hf", 0.7522, 0.9338, 0.7907], ["O", 0.7987, 0.9555, 0.855], ["Ga", 0.4253, 0.2636, 0.7698], ["O", 0.7278, 0.2171, 0.4851], ["O", 0.719, 0.7251, 0.8841], ["O", 0.8735, 0.5088, 0.7193], ["Hf", 0.0957, 0.0019, 0.8237], ["Hf", 0.7036, 0.0841, 0.8826], ["O", 0.3923, 0.8136, 0.7654], ["O", 0.4889, 0.4541, 0.8661], ["O", 0.2127, 0.5265, 0.7254], ["O", 0.7717, 0.0681, 0.7358], ["Ga", 0.4479, 0.7519, 0.637], ["Ga", 0.9504, 0.0383, 0.6489], ["O", 0.7398, 0.9539, 0.5469], ["Hf", 0.0082, 0.8581, 0.7331], ["O", 0.4475, 0.4934, 0.4857], ["Ga", 0.2252, 0.911, 0.6608], ["O", 0.5774, 0.3279, 0.7825], ["O", 0.7695, 0.9766, 0.9353], ["O", 0.9167, 0.5456, 0.8075], ["O", 0.2766, 0.0054, 0.8455], ["O", 0.9388, 0.7795, 0.9543], ["Hf", 0.8961, 0.3608, 0.8398], ["O", 0.2132, 0.5138, 0.5416], ["Hf", 0.3946, 0.1762, 0.6733], ["Hf", 0.0421, 0.487, 0.7571], ["O", 0.9639, 0.3065, 0.9643]]}, "definitions": "The barrier for holes is the channel's valence edge less the insulator's, and that for electrons is the insulator's conduction edge less the channel's. By our own rule, the glass's valence edge passes over one filled level for every 20 anions, which in oxides usually puts it 0.2 to 0.7 eV under the highest, and with nitrogen can put it further. Its conduction edge passes over up to as many empty levels that are spread over fewer than ten atoms.", "run_times": ["r²SCAN and HSE06 on the channel's crystal in our DFT code (8 atoms): 120 s on 16 vCPUs (Intel Xeon).", "melt, quench and vibrations of the glass with PET-MAD, 6 runs (110 atoms): 1,076 to 1,685 s each on 4 vCPUs (Intel Xeon).", "r²SCAN relaxation of the glass in our DFT code, 6 runs (110 atoms): 216 to 539 s each on 16 vCPUs (AMD EPYC).", "levels of the glass in our DFT code, once with HSE06 and twice with dielectric-dependent PBE0, 6 runs (110 atoms): 463 to 854 s each on 16 vCPUs (AMD EPYC, Intel Xeon).", "melt and quench of the insulator on the channel with PET-MAD, 10 runs (225 atoms): 905 to 1,624 s each on 16 vCPUs (AMD EPYC, Intel Xeon).", "r²SCAN relaxation of the stack in our DFT code, 10 runs (225 atoms): 192 to 429 s each on 16 vCPUs (AMD EPYC, Intel Xeon)."]}